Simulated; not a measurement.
{"material": "amorphous SiO₂/largely crystalline HfO₂ with an oxide layer of 50% Ga and 50% In", "family": "dipole layers between amorphous silica and largely crystalline hafnia", "design": {"dopant": "Ga", "codopant": "In", "share": 50}, "added_cations_1e14_per_cm2": {"Ga": 3.63, "In": 3.63}, "method": "Learned potentials made this structure. NEP89 quenched the two films, and PET-MAD relaxed them, and then, with every mass set to 25 u, melted the middle of the stack at 5000 K, held it at 3200 K for 4.5 ps, cooled it to 1400 K in 9 ps and then to 100 K, and relaxed it. r²SCAN at 500 eV (PAW, Γ point, dipole correction) then relaxed it for up to 12 steps, towards 0.12 eV/Å. Atoms tagged 0 stayed where the potentials put them, and those tagged 2 moved as one body. The undoped stacks' and crystalline oxides' values were calculated beforehand in the DFT code, with the same PAW files. A threshold shift is the vacuum step of a blank, which is the same stack with a layer of HfO₂, less this stack's.", "check_against_measurements": "This method missed its check: for six elements, differences between mean shifts were 0.32 V off, where 0.25 was allowed and predicting no change gives 0.44. That supports a large change's direction, and not its size. The other quantities are unchecked. No measured shift was compared for Ga. No measured shift was compared for In.", "limits": "There is no silicon channel, gate metal or fixed charge, and the layer was put at the interface by hand. The potentials have no explicit long-range electrostatics. PET-MAD's energies favour large dipoles more than r²SCAN's do, so it probably exaggerates differences between layers. The slab's free faces can set its gap. The melt's height is fixed by an assumed volume for each oxide, which the added thickness mostly repeats.", "note": "This is one small glass. Its step scatters from glass to glass by 0.6 to 1.2 V, depending on the layer, so only the mean of many is a prediction. A state's shares are as the DFT code divides it among the atoms, and another division would give other shares.", "zero_of_the_shifts": "The blank only adds HfO₂ to HfO₂, which should shift nothing, yet its vacuum step lies 0.26 ± 0.05 V from that of the stack with no layer, for an unknown cause. So the zero of these shifts is unsure by about that much, and those from the blank were mostly more negative than the measured ones. This layer's mean shift is negative from the blank and positive from the stack with no layer, so the calculation doesn't show which way it moves a threshold.", "threshold_shift_of_all_cells_V": {"mean": -0.091, "standard_error": 0.069, "cells": 128, "mean_from_the_stack_with_no_layer": 0.173}, "r2SCAN": {"vacuum_step_hafnia_less_silica_eV": -1.572, "slab_gap_eV": 3.059, "highest_filled_state_shares": {"O": 0.94, "Si": 0.0, "Hf": 0.05, "Ga": 0.0, "In": 0.0}, "lowest_empty_state_shares": {"O": 0.53, "Si": 0.05, "Hf": 0.02, "Ga": 0.02, "In": 0.38}, "threshold_shift_V": 0.149, "largest_force_left_eV_per_angstrom": 0.108, "dopants": {"Ga": {"effective_coordination_number": 4.42, "oxygen_bond_angstrom": 1.904, "share_of_its_oxygens_on_Si": 0.13, "share_of_its_oxygens_on_Hf": 0.67}, "In": {"effective_coordination_number": 4.24, "oxygen_bond_angstrom": 2.099, "share_of_its_oxygens_on_Si": 0.76, "share_of_its_oxygens_on_Hf": 0.29}}, "Si_O_Si_bridges": 41, "oxygens_on_one_Si": 14, "O_O_bonds": 0}, "structure_from_the_learned_potentials": {"cell_angstrom": [10.5, 10.5, 29.0], "elements": "O O Si O O O O O O Si Si O Si Si Si O O O Si O O O Si O O O Si Si O O Si O O O Si O Si O O Si O O O O O Si O Si O Si Si O O Si Si Si O O O O O Si O O O O Si Si O O O O Hf Hf O Hf O O Hf O Hf O O Hf Hf O Hf O Hf O O O O O O Hf O O O O O Hf O Hf O O Hf Hf O O Hf O O O O O O O O O Hf O O O O Hf O O Hf Hf Hf O O Hf O Hf Hf O O O O O Hf O Ga O O In O O In In Ga Ga In O O O O O O O Ga O", "tags": "10000100011111010100010000011110100100011101110110011100100100010010101011121212111122212122221111112211112121212221212212112212111122222222112211111111111111111111", "positions_angstrom": [[5.473, 4.431, 10.201], [2.27, 1.735, 8.411], [4.449, 5.534, 6.214], [8.019, 7.15, 5.221], [8.524, 3.012, 6.445], [0.037, 5.004, 10.54], [5.318, 6.712, 5.473], [0.569, 9.319, 8.661], [6.514, 10.289, 7.711], [3.059, 0.808, 9.498], [0.353, 0.108, 13.719], [5.796, 8.852, 9.783], [5.661, 1.243, 12.892], [1.458, 2.091, 11.75], [6.81, 8.898, 8.529], [0.465, 9.419, 12.682], [5.598, 1.404, 5.848], [8.331, 9.03, 9.144], [6.651, 0.181, 6.113], [6.735, 7.722, 7.419], [9.37, 0.597, 7.865], [1.053, 10.343, 15.155], [8.494, 4.187, 7.558], [1.124, 5.967, 8.336], [9.398, 8.479, 6.912], [2.342, 7.92, 7.19], [1.857, 1.486, 6.823], [9.725, 3.659, 10.199], [3.809, 9.052, 11.568], [2.647, 5.301, 10.342], [5.72, 4.245, 11.791], [7.057, 4.287, 8.258], [4.343, 4.799, 12.409], [2.818, 5.676, 6.12], [5.484, 4.293, 8.603], [4.253, 1.226, 13.585], [4.62, 2.615, 6.346], [8.17, 0.663, 5.676], [8.886, 5.684, 7.142], [8.457, 5.806, 16.62], [9.415, 0.867, 13.756], [7.517, 5.675, 15.252], [1.88, 10.378, 6.591], [8.661, 7.211, 17.398], [8.264, 3.416, 10.833], [1.212, 6.001, 9.936], [4.791, 5.529, 7.809], [2.834, 4.922, 11.904], [4.755, 5.65, 18.04], [1.972, 9.331, 7.825], [1.638, 6.504, 6.87], [6.848, 5.11, 12.598], [10.498, 2.406, 11.053], [8.034, 5.152, 13.697], [9.27, 1.555, 6.541], [6.573, 7.714, 5.799], [1.089, 7.456, 10.521], [0.367, 1.914, 6.264], [4.869, 4.063, 5.614], [5.997, 10.475, 11.918], [4.868, 2.918, 7.948], [9.285, 6.987, 6.26], [3.149, 9.836, 8.817], [2.095, 6.081, 12.769], [9.59, 3.572, 8.586], [6.321, 9.27, 5.326], [4.978, 9.835, 10.809], [9.541, 9.507, 8.168], [2.155, 1.001, 10.828], [3.066, 2.214, 6.026], [4.563, 0.793, 10.08], [0.346, 6.641, 5.868], [4.973, 9.54, 19.695], [5.701, 4.568, 16.425], [10.168, 8.27, 19.858], [3.151, 0.702, 22.242], [8.649, 2.6, 19.124], [8.4, 9.794, 21.763], [4.856, 4.41, 19.627], [6.649, 7.389, 23.776], [8.134, 4.475, 19.696], [0.608, 3.383, 18.289], [1.659, 5.954, 18.234], [8.36, 9.37, 19.7], [10.15, 5.95, 22.253], [3.146, 4.576, 23.727], [8.404, 3.285, 23.349], [3.219, 5.694, 20.171], [4.902, 8.537, 23.347], [1.34, 0.771, 18.204], [1.402, 7.066, 21.961], [4.899, 1.82, 21.956], [4.901, 7.068, 21.958], [3.148, 9.826, 23.71], [1.872, 7.72, 14.671], [10.459, 7.084, 18.299], [6.464, 3.212, 20.007], [2.543, 2.649, 16.456], [10.054, 2.416, 16.145], [9.188, 6.202, 13.323], [10.149, 7.388, 23.776], [3.151, 5.949, 22.253], [3.092, 0.405, 20.058], [9.875, 1.466, 18.038], [7.597, 4.827, 17.619], [10.209, 0.455, 20.153], [6.65, 5.952, 22.25], [3.238, 1.538, 18.088], [10.154, 2.135, 23.77], [6.61, 5.682, 20.169], [8.401, 8.54, 23.348], [7.795, 1.448, 17.017], [8.406, 4.544, 21.77], [1.405, 1.82, 21.951], [1.396, 9.792, 21.763], [1.065, 8.64, 17.72], [6.653, 9.832, 23.719], [10.037, 5.498, 19.877], [4.906, 9.793, 21.764], [10.155, 4.578, 23.727], [1.335, 9.776, 19.578], [3.15, 2.132, 23.776], [6.595, 8.479, 19.402], [3.314, 8.429, 19.381], [4.896, 4.542, 21.77], [4.9, 3.285, 23.351], [8.686, 3.645, 13.838], [6.651, 4.579, 23.721], [6.644, 1.783, 18.604], [8.174, 2.105, 15.228], [1.531, 4.482, 19.64], [5.15, 3.07, 17.822], [8.399, 7.069, 21.959], [10.152, 0.701, 22.243], [6.65, 2.138, 23.772], [1.401, 8.536, 23.348], [6.65, 0.703, 22.244], [3.153, 7.386, 23.779], [10.15, 9.83, 23.718], [8.402, 1.82, 21.956], [5.038, 0.521, 18.33], [3.116, 3.186, 19.442], [1.403, 3.284, 23.349], [1.401, 4.54, 21.768], [3.053, 6.318, 15.348], [3.364, 7.577, 16.677], [6.53, 3.172, 15.384], [0.46, 6.151, 14.214], [1.734, 4.929, 15.279], [5.949, 2.653, 12.068], [8.422, 2.06, 12.295], [2.043, 8.236, 12.124], [0.903, 3.729, 16.452], [3.366, 6.863, 18.398], [2.797, 1.261, 14.952], [7.041, 1.202, 13.755], [1.321, 1.411, 13.229], [2.193, 3.45, 12.104], [6.829, 0.426, 20.132], [10.002, 5.394, 16.366], [3.28, 10.475, 16.514], [4.558, 5.4, 15.142], [2.148, 9.006, 16.197], [9.014, 10.137, 18.071]]}, "structure_after_r2SCAN": {"cell_angstrom": [10.5, 10.5, 29.0], "elements": "O O Si O O O O O O Si Si O Si Si Si O O O Si O O O Si O O O Si Si O O Si O O O Si O Si O O Si O O O O O Si O Si O Si Si O O Si Si Si O O O O O Si O O O O Si Si O O O O Hf Hf O Hf O O Hf O Hf O O Hf Hf O Hf O Hf O O O O O O Hf O O O O O Hf O Hf O O Hf Hf O O Hf O O O O O O O O O Hf O O O O Hf O O Hf Hf Hf O O Hf O Hf Hf O O O O O Hf O Ga O O In O O In In Ga Ga In O O O O O O O Ga O", "tags": "10000100011111010100010000011110100100011101110110011100100100010010101011121212111122212122221111112211112121212221212212112212111122222222112211111111111111111111", "positions_angstrom": [[5.474, 4.439, 10.207], [2.27, 1.735, 8.411], [4.449, 5.534, 6.214], [8.019, 7.15, 5.221], [8.524, 3.012, 6.445], [0.015, 5.02, 10.534], [5.318, 6.712, 5.473], [0.569, 9.319, 8.661], [6.514, 10.289, 7.711], [3.06, 0.806, 9.502], [0.359, 0.118, 13.748], [5.804, 8.866, 9.792], [5.642, 1.271, 12.919], [1.471, 2.106, 11.765], [6.81, 8.898, 8.529], [0.474, 9.418, 12.722], [5.598, 1.404, 5.848], [8.331, 9.035, 9.143], [6.651, 0.181, 6.113], [6.735, 7.722, 7.419], [9.37, 0.597, 7.865], [1.052, 10.361, 15.19], [8.494, 4.187, 7.558], [1.124, 5.967, 8.336], [9.398, 8.479, 6.912], [2.342, 7.92, 7.19], [1.857, 1.486, 6.823], [9.723, 3.661, 10.205], [3.806, 9.061, 11.558], [2.621, 5.305, 10.358], [5.702, 4.282, 11.809], [7.057, 4.287, 8.258], [4.332, 4.876, 12.412], [2.818, 5.676, 6.12], [5.484, 4.293, 8.603], [4.242, 1.231, 13.637], [4.62, 2.615, 6.346], [8.17, 0.663, 5.676], [8.886, 5.684, 7.142], [8.439, 5.851, 16.694], [9.421, 0.882, 13.799], [7.509, 5.703, 15.317], [1.88, 10.378, 6.591], [8.625, 7.26, 17.472], [8.271, 3.418, 10.858], [1.193, 6.007, 9.938], [4.791, 5.529, 7.809], [2.812, 4.948, 11.925], [4.74, 5.656, 18.117], [1.972, 9.331, 7.825], [1.638, 6.504, 6.87], [6.841, 5.125, 12.637], [10.519, 2.425, 11.059], [8.017, 5.178, 13.752], [9.27, 1.555, 6.541], [6.573, 7.714, 5.799], [1.071, 7.472, 10.503], [0.367, 1.914, 6.264], [4.869, 4.063, 5.614], [5.978, 10.509, 11.937], [4.868, 2.918, 7.948], [9.285, 6.987, 6.26], [3.149, 9.836, 8.817], [2.04, 6.101, 12.77], [9.59, 3.572, 8.586], [6.321, 9.27, 5.326], [4.985, 9.851, 10.819], [9.541, 9.507, 8.168], [2.169, 1.019, 10.835], [3.066, 2.214, 6.026], [4.57, 0.798, 10.066], [0.346, 6.641, 5.868], [4.955, 9.552, 19.769], [5.704, 4.593, 16.504], [10.144, 8.264, 19.919], [3.13, 0.684, 22.318], [8.629, 2.606, 19.178], [8.38, 9.776, 21.839], [4.85, 4.408, 19.7], [6.628, 7.371, 23.853], [8.121, 4.474, 19.775], [0.6, 3.396, 18.357], [1.657, 5.964, 18.312], [8.34, 9.369, 19.77], [10.129, 5.932, 22.329], [3.126, 4.558, 23.803], [8.383, 3.267, 23.426], [3.205, 5.692, 20.248], [4.881, 8.519, 23.423], [1.314, 0.769, 18.278], [1.381, 7.048, 22.037], [4.878, 1.803, 22.032], [4.88, 7.05, 22.035], [3.128, 9.808, 23.786], [1.849, 7.705, 14.771], [10.438, 7.079, 18.351], [6.456, 3.203, 20.084], [2.524, 2.65, 16.524], [10.031, 2.454, 16.207], [9.173, 6.231, 13.394], [10.128, 7.37, 23.852], [3.13, 5.931, 22.329], [3.061, 0.405, 20.134], [9.851, 1.476, 18.094], [7.592, 4.868, 17.697], [10.184, 0.46, 20.226], [6.629, 5.934, 22.326], [3.207, 1.541, 18.166], [10.134, 2.118, 23.846], [6.592, 5.671, 20.239], [8.38, 8.522, 23.424], [7.783, 1.437, 17.068], [8.385, 4.526, 21.846], [1.384, 1.802, 22.027], [1.375, 9.774, 21.839], [1.045, 8.642, 17.784], [6.632, 9.814, 23.795], [10.025, 5.499, 19.949], [4.885, 9.775, 21.84], [10.134, 4.56, 23.804], [1.3, 9.774, 19.651], [3.13, 2.114, 23.853], [6.567, 8.49, 19.477], [3.297, 8.432, 19.471], [4.875, 4.524, 21.847], [4.879, 3.267, 23.428], [8.669, 3.67, 13.889], [6.63, 4.561, 23.797], [6.629, 1.787, 18.663], [8.154, 2.11, 15.285], [1.519, 4.488, 19.715], [5.163, 3.093, 17.895], [8.378, 7.051, 22.035], [10.132, 0.683, 22.32], [6.63, 2.121, 23.849], [1.38, 8.518, 23.424], [6.63, 0.685, 22.321], [3.132, 7.368, 23.855], [10.129, 9.812, 23.794], [8.381, 1.802, 22.033], [5.006, 0.543, 18.412], [3.1, 3.195, 19.503], [1.382, 3.267, 23.425], [1.38, 4.523, 21.844], [3.04, 6.331, 15.464], [3.367, 7.6, 16.771], [6.538, 3.197, 15.467], [0.453, 6.165, 14.265], [1.72, 4.936, 15.339], [5.903, 2.69, 12.103], [8.424, 2.095, 12.35], [2.031, 8.248, 12.092], [0.902, 3.738, 16.52], [3.356, 6.872, 18.483], [2.786, 1.267, 15.01], [7.023, 1.243, 13.783], [1.324, 1.412, 13.237], [2.21, 3.461, 12.137], [6.81, 0.428, 20.198], [9.996, 5.454, 16.476], [3.264, 10.485, 16.582], [4.535, 5.408, 15.231], [2.141, 9.014, 16.276], [8.998, 10.149, 18.15]]}, "run_times": ["melt and quench of 2 cells with the learned potential PET-MAD, 64 runs (164 atoms): 2,065 to 4,685 s each on 4 vCPUs (AMD EPYC, Intel Xeon).", "r²SCAN relaxation, 128 runs (164 atoms): 97 to 764 s each on 16 vCPUs (AMD EPYC, Intel Xeon).", "HSE06 single point, 4 runs (164 atoms): 404 to 773 s each on 16 vCPUs (AMD EPYC, Intel Xeon)."]}